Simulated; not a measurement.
{"material": "amorphous In₉₃Zn₇ oxide", "nominal_atomic_percent": {"In": 37.73, "O": 59.43, "Zn": 2.84}, "how_its_cells_were_made": "The learned potential PET-MAD-S 1.6 cooled 6 melts of about 101 atoms (starting temperature 3300 to 3500 K) at 75 to 220 K/ps, with its pressure corrected to DFT's, to 45% of their starting temperature, and then to 300 K in a few ps. VASP, in r²SCAN+rVV10 without spin, then relaxed each glass's atoms and volume at 0 K. Springs kept the hot anions from pairing. So fast a quench leaves more disorder than a real glass has, and the composition may really crystallise or unmix.", "cell": "Number 3 of 6. One cell's values scatter about the glass's.", "atoms_in_the_cell": {"In": 38, "O": 60, "Zn": 3}, "structure": {"method": "A learned potential's quench, last relaxed in r²SCAN+rVV10 by our DFT code.", "cubic_cell_side_angstrom": 11.058, "positions_angstrom": {"In": [[7.14, 5.7, 10.01], [10.0, 0.6, 8.14], [10.06, 6.09, 1.34], [10.52, 9.57, 6.12], [3.56, 4.05, 6.04], [9.51, 8.61, 9.55], [0.74, 1.49, 5.59], [0.59, 0.5, 0.13], [9.53, 6.7, 4.4], [4.69, 4.35, 3.2], [5.33, 10.05, 3.18], [2.98, 1.45, 3.19], [6.8, 10.7, 8.84], [1.67, 6.92, 6.55], [0.52, 4.5, 4.78], [1.37, 9.27, 3.1], [2.25, 3.58, 0.4], [6.64, 2.66, 8.76], [9.93, 3.54, 10.33], [2.95, 9.93, 5.62], [1.59, 9.71, 8.8], [3.46, 1.18, 8.33], [4.51, 8.41, 8.37], [4.07, 7.09, 4.51], [9.04, 9.16, 2.7], [9.42, 5.69, 7.59], [6.47, 6.8, 2.52], [10.83, 2.67, 2.28], [1.19, 6.64, 9.83], [6.79, 4.49, 6.16], [8.45, 1.03, 4.33], [7.2, 8.92, 5.78], [1.17, 3.51, 8.11], [5.56, 2.28, 0.89], [4.19, 7.03, 0.34], [3.57, 10.24, 0.33], [4.12, 4.76, 9.1], [8.13, 0.51, 0.92]], "O": [[9.9, 0.53, 5.73], [0.8, 11.0, 7.24], [0.28, 4.25, 0.81], [4.31, 6.29, 2.46], [4.39, 0.54, 1.82], [9.15, 9.62, 7.67], [10.96, 5.02, 9.01], [10.82, 10.31, 9.76], [2.45, 0.29, 9.97], [4.33, 0.18, 4.7], [7.86, 4.34, 8.21], [4.64, 8.81, 1.37], [0.64, 7.89, 8.19], [10.69, 7.42, 10.95], [4.06, 2.83, 4.4], [9.43, 2.78, 3.75], [6.62, 4.74, 2.63], [7.01, 2.65, 5.2], [6.92, 10.79, 4.82], [10.42, 5.21, 3.23], [5.46, 1.14, 7.75], [2.48, 2.29, 6.81], [2.82, 8.22, 9.94], [1.64, 10.05, 1.22], [1.56, 1.84, 1.41], [9.03, 8.71, 4.85], [2.37, 5.56, 4.94], [3.33, 8.88, 3.76], [1.64, 0.07, 4.24], [7.13, 9.84, 1.98], [9.53, 0.08, 2.61], [6.4, 7.03, 0.45], [5.1, 6.58, 9.31], [10.83, 8.03, 2.85], [3.34, 10.18, 7.65], [8.5, 7.1, 2.5], [8.45, 6.95, 8.93], [6.01, 8.11, 4.17], [8.67, 4.86, 0.19], [8.07, 9.88, 10.48], [1.23, 2.75, 3.88], [5.17, 3.87, 7.46], [2.77, 5.56, 10.78], [9.85, 1.76, 0.54], [6.61, 1.24, 10.52], [1.14, 8.68, 5.38], [6.29, 9.11, 7.54], [2.89, 3.03, 9.5], [5.11, 5.33, 5.12], [11.05, 2.15, 9.22], [8.1, 6.07, 5.86], [11.01, 3.32, 6.41], [5.19, 9.79, 9.94], [3.91, 3.28, 1.59], [10.81, 6.15, 6.03], [5.79, 3.94, 10.29], [8.1, 1.23, 8.32], [2.49, 5.21, 7.7], [3.61, 7.81, 6.48], [7.11, 1.85, 2.22]], "Zn": [[7.79, 3.46, 3.18], [5.67, 1.24, 5.63], [6.45, 9.02, 0.27]]}}, "density": {"method": "The volume that VASP's r²SCAN+rVV10 gave after the learned potential's quench.", "known_error": "It was 4% from the measured density (root mean square) in 45 oxide glasses and dense films.", "g_per_cm3": 6.78}, "thermal_conductivity": {"method": "Calculated by the harmonic theory of Allen and Feldman, in r²SCAN+rVV10 without spin, by our plane-wave PAW DFT code. That relaxed the cell's atoms again at its volume, to 0.003 eV/Å, and found its force constants by perturbation theory, at 500 eV and Γ. They were interpolated to 4×4×4 wavevectors, with the long-ranged forces of the Born charges. A mode's diffusivity sums its couplings to the others by the heat flux, and we gave that sum's delta function a Gaussian's standard deviation of 0.97 meV, which is four spacings of the lower half of the modes. The modes have Bose–Einstein statistics, and the structure is frozen at every temperature. Anharmonicity, the long free paths of sound waves, any electrons' heat and a film's interfaces are left out.", "known_error": "It usually reads low, and it failed its check on films. For about 55 bulk oxide glasses at room temperature, it gave a median 0.8 of the measured value, and 0.65 to 1.1 for eight in ten. About a quarter of those were measured as diffusivities, which we multiplied by our own heat capacities. For 19 oxide and nitride films the median was 0.8 too, but that range was 0.5 to 1.6, and it predicted the changes between one laboratory's films no better than assuming none. In–Zn and In–Ga–Zn oxides read 0.45 to 0.75, and no oxide of Hf or Zr could be checked. Other temperatures are nearly unchecked, and the cold values can be much lower still, as Si₃N₄'s was at 100 K.", "at_300_k_w_per_m_k": 0.818, "along_x_y_and_z_at_300_k_w_per_m_k": [0.811, 0.851, 0.791], "by_temperature_w_per_m_k": {"100 K": 0.457, "150 K": 0.603, "200 K": 0.704, "250 K": 0.772, "300 K": 0.818, "400 K": 0.872, "500 K": 0.901, "600 K": 0.918}}, "dielectric_response": {"method": "Perturbation theory in r²SCAN+rVV10 by our DFT code, on a shifted 2×2×2 mesh, with the ions' part from the harmonic modes at Γ. One soft mode can dominate that part in a cell.", "known_error": "These weren't themselves checked against measurements. In 356 oxide cells both constants were a median 2% above those of a method in VASP, whose static constant erred by about 25% against measured oxides. That one was 1.6 to 1.8 times too high for five of nine films with much La or Zr, and only 0.4 to 0.6 of the four highest measured constants, those of Nb₂O₅, SrTa₂O₆, LaLuO₃ and a bismuth borate.", "electronic_dielectric_constant": 4.5, "static_dielectric_constant": 16.0, "mean_born_charges_e": {"In": 3.24, "O": -2.16, "Zn": 2.09}}, "notes_on_the_results": {"remarks": ["3 of the 6 melts showed Bragg peaks at first, and ended amorphous only when cooled again, faster."]}, "run_times": ["r²SCAN+rVV10 relaxation, perturbation theory with a field and Allen–Feldman sums in our DFT code (101 atoms): 686 s on 16 vCPUs (AMD EPYC)."]}